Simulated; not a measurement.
{"series": "N going under Rh(111)", "what_changes": "the coverage", "about": "These values are gathered from the members' own records, and the series may have further members that aren't given here. A pair of members is compared in the methods that have both. The methods disagree on it if two put it in opposite orders, each by more than any stated margin, and it's otherwise too close to tell if one is within that margin. Signs are counted likewise. A percentage is null where the mean size is within the margin. Agreement between methods doesn't show that they're right.", "quantities": [{"quantity": "the shallow state's energy over that on the face, in eV", "methods_and_checks": ["Plane-wave PAW DFT in VASP 6.6.1, with its usual datasets at 450 eV. rev-vdW-DF2 made the structures, from the proposals of the learned potential PET-MAD. RPBE, BEEF-vdW and r²SCAN+rVV10 are single points on those, with all lengths scaled to each one's own lattice. The face is an ideal one, in a small cell with no other defect, and energies are electronic unless they say otherwise. The shallow zone is the first 2 to 3 Å under the face, and the deep one the next as many. The values are for one atom going under, while any others stay on the face. Our check against measurements, mostly quoted ones, had only lone atoms in pure metals, with no halogen and only two on a lattice site. It added the interstitials' zero-point energies. For the deepest H's energy against the enthalpy of solution in the bulk, in 14 cases (H), rev-vdW-DF2 was off by a mean 0.11 eV (24% of their mean size), and by 21% in the changes between them, which met our mark. The first figure is 42% in RPBE, 52% in BEEF-vdW and 23% in r²SCAN+rVV10. For the face's state against the deepest, beside the enthalpy of segregation, in 15 cases (C, S, Si and H), rev-vdW-DF2 was off by a mean 0.29 eV (23% of their mean size), and by 56% in the changes between them, which missed our mark. The first figure is 25% in RPBE, 25% in BEEF-vdW and 30% in r²SCAN+rVV10. Those on a lattice site were off by 0.70 eV (50%) and 0.75 eV (79%), against measurements that we had marked beforehand as weak. For the barriers against measured ones, most of which are of diffusion in the bulk and were set beside the inner hop's, in 15 cases (C, H, N and O), rev-vdW-DF2 was off by a mean 0.24 eV (18% of their mean size), and by 34% in the changes between them, which missed our mark. The first figure is 17% in RPBE, 19% in BEEF-vdW and 19% in r²SCAN+rVV10."], "members": [{"member": "1.8 on each nm²", "rev-vdW-DF2": 1.36, "RPBE": 1.38, "BEEF-vdW": 1.29, "r²SCAN+rVV10": 1.38}, {"member": "5.3 on each nm²", "rev-vdW-DF2": 1.38, "RPBE": 1.41, "BEEF-vdW": 1.3, "r²SCAN+rVV10": 1.32}, {"member": "10.6 on each nm²", "note": "The state on the face isn't the lowest that was found. A structure with two guests bonded lies 2.04 eV lower, in rev-vdW-DF2 on the structures' mesh, and such structures weren't sought for themselves.", "rev-vdW-DF2": -0.07, "RPBE": -0.04, "BEEF-vdW": -0.1, "r²SCAN+rVV10": -0.18}], "agreement": {"margin": 0.05, "all methods": {"on_each_member's_sign": {"agree": 2, "disagree": 0, "too_close_to_tell": 1}, "on_each_pair's_order": {"agree": 2, "disagree": 0, "too_close_to_tell": 1}}, "RPBE against rev-vdW-DF2": {"on_each_member's_sign": {"agree": 2, "disagree": 0, "too_close_to_tell": 1}, "on_each_pair's_order": {"agree": 2, "disagree": 0, "too_close_to_tell": 1}, "mean_difference": 0.0267, "mean_absolute_difference_as_percent_of_the_mean_size": 2.8, "mean_absolute_difference_in_changes_between_members_as_percent_of_their_mean_size": 0.7}, "BEEF-vdW against rev-vdW-DF2": {"on_each_member's_sign": {"agree": 3, "disagree": 0}, "on_each_pair's_order": {"agree": 2, "disagree": 0, "too_close_to_tell": 1}, "mean_difference": -0.06, "mean_absolute_difference_as_percent_of_the_mean_size": 6.4, "mean_absolute_difference_in_changes_between_members_as_percent_of_their_mean_size": 3.4}, "r²SCAN+rVV10 against rev-vdW-DF2": {"on_each_member's_sign": {"agree": 3, "disagree": 0}, "on_each_pair's_order": {"agree": 2, "disagree": 0, "too_close_to_tell": 1}, "mean_difference": -0.05, "mean_absolute_difference_as_percent_of_the_mean_size": 6.8, "mean_absolute_difference_in_changes_between_members_as_percent_of_their_mean_size": 9.0}}}, {"quantity": "the deep state's energy over that on the face, in eV", "methods_and_checks": ["Plane-wave PAW DFT in VASP 6.6.1, with its usual datasets at 450 eV. rev-vdW-DF2 made the structures, from the proposals of the learned potential PET-MAD. RPBE, BEEF-vdW and r²SCAN+rVV10 are single points on those, with all lengths scaled to each one's own lattice. The face is an ideal one, in a small cell with no other defect, and energies are electronic unless they say otherwise. The shallow zone is the first 2 to 3 Å under the face, and the deep one the next as many. The values are for one atom going under, while any others stay on the face. Our check against measurements, mostly quoted ones, had only lone atoms in pure metals, with no halogen and only two on a lattice site. It added the interstitials' zero-point energies. For the deepest H's energy against the enthalpy of solution in the bulk, in 14 cases (H), rev-vdW-DF2 was off by a mean 0.11 eV (24% of their mean size), and by 21% in the changes between them, which met our mark. The first figure is 42% in RPBE, 52% in BEEF-vdW and 23% in r²SCAN+rVV10. For the face's state against the deepest, beside the enthalpy of segregation, in 15 cases (C, S, Si and H), rev-vdW-DF2 was off by a mean 0.29 eV (23% of their mean size), and by 56% in the changes between them, which missed our mark. The first figure is 25% in RPBE, 25% in BEEF-vdW and 30% in r²SCAN+rVV10. Those on a lattice site were off by 0.70 eV (50%) and 0.75 eV (79%), against measurements that we had marked beforehand as weak. For the barriers against measured ones, most of which are of diffusion in the bulk and were set beside the inner hop's, in 15 cases (C, H, N and O), rev-vdW-DF2 was off by a mean 0.24 eV (18% of their mean size), and by 34% in the changes between them, which missed our mark. The first figure is 17% in RPBE, 19% in BEEF-vdW and 19% in r²SCAN+rVV10."], "members": [{"member": "1.8 on each nm²", "rev-vdW-DF2": 2.16, "RPBE": 2.23, "BEEF-vdW": 2.11, "r²SCAN+rVV10": 2.29}, {"member": "5.3 on each nm²", "rev-vdW-DF2": 1.84, "RPBE": 1.91, "BEEF-vdW": 1.81, "r²SCAN+rVV10": 1.93}, {"member": "10.6 on each nm²", "note": "The state on the face isn't the lowest that was found. A structure with two guests bonded lies 2.04 eV lower, in rev-vdW-DF2 on the structures' mesh, and such structures weren't sought for themselves.", "rev-vdW-DF2": 0.31, "RPBE": 0.32, "BEEF-vdW": 0.25, "r²SCAN+rVV10": 0.3}], "agreement": {"margin": 0.05, "all methods": {"on_each_member's_sign": {"agree": 3, "disagree": 0}, "on_each_pair's_order": {"agree": 3, "disagree": 0}}, "RPBE against rev-vdW-DF2": {"on_each_member's_sign": {"agree": 3, "disagree": 0}, "on_each_pair's_order": {"agree": 3, "disagree": 0}, "mean_difference": 0.05, "mean_absolute_difference_as_percent_of_the_mean_size": 3.5, "mean_absolute_difference_in_changes_between_members_as_percent_of_their_mean_size": 3.2}, "BEEF-vdW against rev-vdW-DF2": {"on_each_member's_sign": {"agree": 3, "disagree": 0}, "on_each_pair's_order": {"agree": 3, "disagree": 0}, "mean_difference": -0.0467, "mean_absolute_difference_as_percent_of_the_mean_size": 3.2, "mean_absolute_difference_in_changes_between_members_as_percent_of_their_mean_size": 1.6}, "r²SCAN+rVV10 against rev-vdW-DF2": {"on_each_member's_sign": {"agree": 3, "disagree": 0}, "on_each_pair's_order": {"agree": 3, "disagree": 0}, "mean_difference": 0.07, "mean_absolute_difference_as_percent_of_the_mean_size": 5.3, "mean_absolute_difference_in_changes_between_members_as_percent_of_their_mean_size": 7.6}}}, {"quantity": "the barrier from the face to the shallow state, in eV", "methods_and_checks": ["Plane-wave PAW DFT in VASP 6.6.1, with its usual datasets at 450 eV. rev-vdW-DF2 made the structures, from the proposals of the learned potential PET-MAD. RPBE, BEEF-vdW and r²SCAN+rVV10 are single points on those, with all lengths scaled to each one's own lattice. The face is an ideal one, in a small cell with no other defect, and energies are electronic unless they say otherwise. The shallow zone is the first 2 to 3 Å under the face, and the deep one the next as many. The values are for one atom going under, while any others stay on the face. Our check against measurements, mostly quoted ones, had only lone atoms in pure metals, with no halogen and only two on a lattice site. It added the interstitials' zero-point energies. For the deepest H's energy against the enthalpy of solution in the bulk, in 14 cases (H), rev-vdW-DF2 was off by a mean 0.11 eV (24% of their mean size), and by 21% in the changes between them, which met our mark. The first figure is 42% in RPBE, 52% in BEEF-vdW and 23% in r²SCAN+rVV10. For the face's state against the deepest, beside the enthalpy of segregation, in 15 cases (C, S, Si and H), rev-vdW-DF2 was off by a mean 0.29 eV (23% of their mean size), and by 56% in the changes between them, which missed our mark. The first figure is 25% in RPBE, 25% in BEEF-vdW and 30% in r²SCAN+rVV10. Those on a lattice site were off by 0.70 eV (50%) and 0.75 eV (79%), against measurements that we had marked beforehand as weak. For the barriers against measured ones, most of which are of diffusion in the bulk and were set beside the inner hop's, in 15 cases (C, H, N and O), rev-vdW-DF2 was off by a mean 0.24 eV (18% of their mean size), and by 34% in the changes between them, which missed our mark. The first figure is 17% in RPBE, 19% in BEEF-vdW and 19% in r²SCAN+rVV10."], "members": [{"member": "1.8 on each nm²", "rev-vdW-DF2": 1.46, "RPBE": 1.42, "BEEF-vdW": 1.38, "r²SCAN+rVV10": 1.49}, {"member": "5.3 on each nm²", "rev-vdW-DF2": 1.96, "RPBE": 1.91, "BEEF-vdW": 1.81, "r²SCAN+rVV10": 1.99}, {"member": "10.6 on each nm²", "note": "The state on the face isn't the lowest that was found. A structure with two guests bonded lies 2.04 eV lower, in rev-vdW-DF2 on the structures' mesh, and such structures weren't sought for themselves.", "rev-vdW-DF2": 1.07, "RPBE": 1.07, "BEEF-vdW": 0.97, "r²SCAN+rVV10": 1.06}], "agreement": {"margin": 0.05, "all methods": {"on_each_member's_sign": {"agree": 3, "disagree": 0}, "on_each_pair's_order": {"agree": 3, "disagree": 0}}, "RPBE against rev-vdW-DF2": {"on_each_member's_sign": {"agree": 3, "disagree": 0}, "on_each_pair's_order": {"agree": 3, "disagree": 0}, "mean_difference": -0.03, "mean_absolute_difference_as_percent_of_the_mean_size": 2.0, "mean_absolute_difference_in_changes_between_members_as_percent_of_their_mean_size": 5.6}, "BEEF-vdW against rev-vdW-DF2": {"on_each_member's_sign": {"agree": 3, "disagree": 0}, "on_each_pair's_order": {"agree": 3, "disagree": 0}, "mean_difference": -0.11, "mean_absolute_difference_as_percent_of_the_mean_size": 7.3, "mean_absolute_difference_in_changes_between_members_as_percent_of_their_mean_size": 7.9}, "r²SCAN+rVV10 against rev-vdW-DF2": {"on_each_member's_sign": {"agree": 3, "disagree": 0}, "on_each_pair's_order": {"agree": 3, "disagree": 0}, "mean_difference": 0.0167, "mean_absolute_difference_as_percent_of_the_mean_size": 1.6, "mean_absolute_difference_in_changes_between_members_as_percent_of_their_mean_size": 4.5}}}, {"quantity": "the barrier from the shallow state to the deep state, in eV", "methods_and_checks": ["Plane-wave PAW DFT in VASP 6.6.1, with its usual datasets at 450 eV. rev-vdW-DF2 made the structures, from the proposals of the learned potential PET-MAD. RPBE, BEEF-vdW and r²SCAN+rVV10 are single points on those, with all lengths scaled to each one's own lattice. The face is an ideal one, in a small cell with no other defect, and energies are electronic unless they say otherwise. The shallow zone is the first 2 to 3 Å under the face, and the deep one the next as many. The values are for one atom going under, while any others stay on the face. Our check against measurements, mostly quoted ones, had only lone atoms in pure metals, with no halogen and only two on a lattice site. It added the interstitials' zero-point energies. For the deepest H's energy against the enthalpy of solution in the bulk, in 14 cases (H), rev-vdW-DF2 was off by a mean 0.11 eV (24% of their mean size), and by 21% in the changes between them, which met our mark. The first figure is 42% in RPBE, 52% in BEEF-vdW and 23% in r²SCAN+rVV10. For the face's state against the deepest, beside the enthalpy of segregation, in 15 cases (C, S, Si and H), rev-vdW-DF2 was off by a mean 0.29 eV (23% of their mean size), and by 56% in the changes between them, which missed our mark. The first figure is 25% in RPBE, 25% in BEEF-vdW and 30% in r²SCAN+rVV10. Those on a lattice site were off by 0.70 eV (50%) and 0.75 eV (79%), against measurements that we had marked beforehand as weak. For the barriers against measured ones, most of which are of diffusion in the bulk and were set beside the inner hop's, in 15 cases (C, H, N and O), rev-vdW-DF2 was off by a mean 0.24 eV (18% of their mean size), and by 34% in the changes between them, which missed our mark. The first figure is 17% in RPBE, 19% in BEEF-vdW and 19% in r²SCAN+rVV10."], "members": [{"member": "1.8 on each nm²", "rev-vdW-DF2": 2.61, "RPBE": 2.44, "BEEF-vdW": 2.4, "r²SCAN+rVV10": 2.74}, {"member": "5.3 on each nm²", "rev-vdW-DF2": 2.11, "RPBE": 1.9, "BEEF-vdW": 1.92, "r²SCAN+rVV10": 2.23}, {"member": "10.6 on each nm²", "note": "The state on the face isn't the lowest that was found. A structure with two guests bonded lies 2.04 eV lower, in rev-vdW-DF2 on the structures' mesh, and such structures weren't sought for themselves.", "rev-vdW-DF2": 1.54, "RPBE": 1.29, "BEEF-vdW": 1.31, "r²SCAN+rVV10": 1.57}], "agreement": {"margin": 0.05, "all methods": {"on_each_member's_sign": {"agree": 3, "disagree": 0}, "on_each_pair's_order": {"agree": 3, "disagree": 0}}, "RPBE against rev-vdW-DF2": {"on_each_member's_sign": {"agree": 3, "disagree": 0}, "on_each_pair's_order": {"agree": 3, "disagree": 0}, "mean_difference": -0.21, "mean_absolute_difference_as_percent_of_the_mean_size": 10.1, "mean_absolute_difference_in_changes_between_members_as_percent_of_their_mean_size": 7.5}, "BEEF-vdW against rev-vdW-DF2": {"on_each_member's_sign": {"agree": 3, "disagree": 0}, "on_each_pair's_order": {"agree": 3, "disagree": 0}, "mean_difference": -0.21, "mean_absolute_difference_as_percent_of_the_mean_size": 10.1, "mean_absolute_difference_in_changes_between_members_as_percent_of_their_mean_size": 3.7}, "r²SCAN+rVV10 against rev-vdW-DF2": {"on_each_member's_sign": {"agree": 3, "disagree": 0}, "on_each_pair's_order": {"agree": 3, "disagree": 0}, "mean_difference": 0.0933, "mean_absolute_difference_as_percent_of_the_mean_size": 4.5, "mean_absolute_difference_in_changes_between_members_as_percent_of_their_mean_size": 9.3}}}]}